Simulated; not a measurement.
{"formula": "CaLa2TiO6", "space_group": "R-3", "property": "elastic stiffness", "method": {"name": "r²SCAN, from the stresses under strains of about 1% with the atoms relaxed, at 0 K", "program": "dft", "known_error": "In our tests of r²SCAN on semiconductors and insulators without moments, the bulk modulus was typically 6% from the measured one (167 crystals), and the shear modulus 4%, mostly too high (57)."}, "notes": ["The constants are the independent ones, in Voigt's notation, with x along a and y in the plane of a and b.", "The first three moduli are a polycrystal's, as Hill's means of Reuss's and Voigt's bounds, and they give the sound speeds and the Debye temperature. The hydrostatic bulk modulus is a single crystal's, in the limit of zero pressure. The minimum conductivity is Cahill's estimate of what vibrations alone would carry in the same solid fully disordered, at high temperature, and isn't the crystal's.", "An elastically stable crystal can still have unstable vibrations.", "The remaining notes are on the crystal's structure and ground state.", "In a wide-gap oxide of Ti, V, Nb, Ta, Mo or W, the gap in r²SCAN is typically 0 to 15% below the measured edge of absorption, by our tests."], "caution": "Some of these results are doubtful; see the notes after them.", "structure": {"cell": {"a": 5.851, "c": 13.756}, "sites": [["Ca", "3a", 0, 0, 0], ["La", "6c", 0, 0, 0.2596], ["Ti", "3b", 0, 0, 0.5], ["O", "18f", 0.0374, 0.421, 0.2495]], "relaxed_in": "r²SCAN", "starting_structure": "a calculated one from the Materials Project"}, "values": {"bulk_modulus_GPa": 130, "shear_modulus_GPa": 50.4, "young_modulus_GPa": 134, "poisson_ratio": 0.33, "elastically_stable": true, "elastic_constants_GPa": {"C11": 241, "C12": 99.9, "C13": 69.7, "C33": 218, "C44": 37.6, "C14": -15.6, "C15": -21.2}, "density_g_per_cm3": 5.64, "hydrostatic_bulk_modulus_GPa": 130, "bulk_modulus_bounds_GPa": [130, 131], "shear_modulus_bounds_GPa": [40.9, 59.9], "universal_anisotropy_index": 2.3, "bulk_over_shear_modulus": 2.59, "young_moduli_along_x_y_z_GPa": [154, 154, 189], "linear_compressibilities_along_x_y_z_per_TPa": [2.29, 2.29, 3.13], "longitudinal_sound_speed_km_per_s": 5.92, "transverse_sound_speed_km_per_s": 2.99, "mean_sound_speed_km_per_s": 3.35, "debye_temperature_K": 418, "minimum_lattice_thermal_conductivity_W_per_m_K": 1.2}, "ground_state": {"method": "r²SCAN", "program": "dft", "energy_above_hull_meV_per_atom": 32, "magnetic_order": "none"}, "notes_on_the_results": {"notes": ["The crystal is so anisotropic that its polycrystal's shear modulus, and what follows from that, is only a rough guide.", "The remaining notes are on the crystal's structure and ground state.", "Another structure of this formula, one from our own calculations in space group P2_1/c, lies 26 meV per atom below the crystal."]}, "run_times": {"this_property": ["r²SCAN relaxation in a fixed cell for the elastic constants, 4 runs (10 atoms, 5×5×5 k-mesh): from 7 s (4 steps) to 16 s (5 steps) on 16 vCPUs, summing to 46 s.", "r²SCAN relaxation in a fixed cell for the elastic constants (10 atoms, 5×5×5 k-mesh, 1 step): 15 s on 4 vCPUs (Intel Xeon).", "Together these used 13 vCPU-minutes."]}}